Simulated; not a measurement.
{"formula": "Sm2O3", "space_group": "P-3m1", "property": "refractive index and optical absorption", "method": {"name": "r²SCAN by independent particles, moved to HSE06's gap, without excitons, local fields, phonons or spin–orbit coupling", "program": "our DFT code", "known_error": "We have no test with 4f electrons held in the core, and in our tests on 54 other crystals with direct gaps over 1.2 eV, it missed the refractive index measured below the gap by 3% on average."}, "notes": ["The 4f electrons of Sm are held in the core, so every transition from or to them is missing, and the real crystal can absorb light below these onsets.", "The remaining notes are on the crystal's structure and ground state.", "A real form can lie above another if it is made at high pressure or temperature. DFT can also misrank two forms, as r²SCAN puts rutile above anatase, and hcp Co above bcc.", "Sm is calculated as trivalent, with its 4f electrons held in the core, so their moment and levels are left out. Its PAW file is pslibrary's, regenerated with an added f projector that was set by agreement with VASP.", "Sm's empty 4f level may really lie below the conduction band, and narrow the gap.", "The gap in r²SCAN is usually too narrow, unless a real 4f level lies inside it."], "caution": "The crystal's structure or ground state is in some doubt; see the notes after the results.", "values": {"refractive_index_at_long_wavelengths": 2.01, "electronic_permittivity": 4.04, "refractive_index_at_589_nm": 2.05, "refractive_index_at_589_nm_by_polarisation": {"across c": 2.06, "along c": 2.02}, "birefringence_at_long_wavelengths": 0.035, "birefringence_at_589_nm": 0.035, "abbe_number": 42, "onset_of_direct_absorption_at_1_per_μm_eV": 6.1, "onset_above_band_gap_eV": 0.68, "onset_of_direct_absorption_at_10_per_μm_eV": 6.23, "direct_absorption_at_589_nm_per_μm": 0, "efficiency_of_an_ideal_solar_cell_0.5_μm_thick_by_direct_absorption_percent": 0.0}, "structure": {"cell": {"a": 3.777, "c": 5.941}, "sites": [["Sm", "2d", "1/3", "2/3", 0.2483], ["O", "1a", 0, 0, 0], ["O", "2d", "1/3", "2/3", 0.6456]], "relaxed_in": "r²SCAN", "starting_structure": "a calculated one from the Materials Project"}, "ground_state": {"method": "r²SCAN", "program": "our DFT code", "energy_above_hull_meV_per_atom": 18, "magnetic_order_without_4f_moments": "none"}, "notes_on_the_results": {"notes": ["Every transition is moved up by 1.06 eV, which makes the least direct gap 5.91 eV, as in HSE06. The band gap in HSE06 is 5.42 eV, and without phonons nothing is absorbed between the two.", "The transition across r²SCAN's least direct gap, at K, is weak: its Kane energy 2|p|²/m is 0.05 eV, as a mean over polarisations (0.00 across c and 0.16 along c). The first transition at that point whose mean Kane energy is 1 eV or more lies 1.60 eV higher.", "The polarisations' onsets lie close together: their spread, from where one reaches 1 per μm to where all do, is 0.03 eV.", "Up to 13 eV, the mean ε₂, smoothed by 0.1 eV, has peaks of 7.2 at 8.8 eV and 7.6 at 11.1 eV.", "The onsets share the error of HSE06's gap. In our tests on crystals other than halides to which it gave 4 to 6 eV, HSE06 missed 14 measured band gaps by 0.4 eV on average, nearly always too narrow, and 28 edges of absorption by as much, either way.", "The remaining notes are on the crystal's structure and ground state.", "The crystal lies 18 meV per atom above another structure of this formula, a measured one (COD 1537836) in space group Ia-3."]}, "run_times": {"this_property": ["Our DFT code, HSE06 single point with band energies (5 atoms, 100 k-points, bands at 5 k-points): 28 s on 16 vCPUs (AMD EPYC).", "Our DFT code, r²SCAN single point with independent-particle optics (5 atoms, 288 k-points, 47 bands, k·p interpolation between the k-points): 19 s on 4 vCPUs (AMD EPYC).", "Our DFT code, r²SCAN single point with independent-particle optics (5 atoms, 288 k-points, 1 k-point for the optics, 21 empty bands): 5 s on 4 vCPUs (AMD EPYC).", "Together these used 9.1 vCPU-minutes."]}}